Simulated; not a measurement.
{"material": "amorphous SiO₂/largely crystalline HfO₂ with an oxide layer of 75% Ga and 25% Ba", "family": "dipole layers between amorphous silica and largely crystalline hafnia", "design": {"dopant": "Ga", "codopant": "Ba", "share": 25}, "added_cations_1e14_per_cm2": {"Ba": 1.81, "Ga": 5.44}, "method": "Learned potentials made this structure. NEP89 quenched the two films, and PET-MAD relaxed them, and then, with every mass set to 25 u, melted the middle of the stack at 5000 K, held it at 3200 K for 4.5 ps, cooled it to 1400 K in 9 ps and then to 100 K, and relaxed it. r²SCAN at 500 eV (PAW, Γ point, dipole correction) then relaxed it for up to 12 steps, towards 0.12 eV/Å. Atoms tagged 0 stayed where the potentials put them, and those tagged 2 moved as one body. The undoped stacks' and crystalline oxides' values were calculated beforehand in the DFT code, with the same PAW files. A threshold shift is the vacuum step of a blank, which is the same stack with a layer of HfO₂, less this stack's.", "check_against_measurements": "This method missed its check: for six elements, differences between mean shifts were 0.32 V off, where 0.25 was allowed and predicting no change gives 0.44. That supports a large change's direction, and not its size. The other quantities are unchecked. No measured shift was compared for Ba. No measured shift was compared for Ga.", "limits": "There is no silicon channel, gate metal or fixed charge, and the layer was put at the interface by hand. The potentials have no explicit long-range electrostatics. PET-MAD's energies favour large dipoles more than r²SCAN's do, so it probably exaggerates differences between layers. The slab's free faces can set its gap. The melt's height is fixed by an assumed volume for each oxide, which the added thickness mostly repeats.", "note": "This is one small glass. Its step scatters from glass to glass by 0.6 to 1.2 V, depending on the layer, so only the mean of many is a prediction. A state's shares are as the DFT code divides it among the atoms, and another division would give other shares.", "zero_of_the_shifts": "The blank only adds HfO₂ to HfO₂, which should shift nothing, yet its vacuum step lies 0.26 ± 0.05 V from that of the stack with no layer, for an unknown cause. So the zero of these shifts is unsure by about that much, and those from the blank were mostly more negative than the measured ones.", "threshold_shift_of_all_cells_V": {"mean": -0.39, "standard_error": 0.079, "cells": 128, "mean_from_the_stack_with_no_layer": -0.126}, "r2SCAN": {"vacuum_step_hafnia_less_silica_eV": -1.004, "slab_gap_eV": 4.304, "highest_filled_state_shares": {"Si": 0.0, "O": 0.94, "Hf": 0.04, "Ga": 0.0, "Ba": 0.01}, "lowest_empty_state_shares": {"Si": 0.04, "O": 0.58, "Hf": 0.12, "Ga": 0.21, "Ba": 0.04}, "threshold_shift_V": -0.862, "largest_force_left_eV_per_angstrom": 0.084, "dopants": {"Ba": {"effective_coordination_number": 5.71, "oxygen_bond_angstrom": 2.797, "share_of_its_oxygens_on_Si": 0.27, "share_of_its_oxygens_on_Hf": 0.55}, "Ga": {"effective_coordination_number": 4.11, "oxygen_bond_angstrom": 1.872, "share_of_its_oxygens_on_Si": 0.4, "share_of_its_oxygens_on_Hf": 0.55}}, "Si_O_Si_bridges": 44, "oxygens_on_one_Si": 8, "O_O_bonds": 0}, "structure_from_the_learned_potentials": {"cell_angstrom": [10.5, 10.5, 29.0], "elements": "Si O O O O Si O Si O O O O O O O O Si O O O O Si Si O Si Si Si Si O O O O O O O O O Si O O O Si Si O O O Si O Si Si Si Si O O Si O O O O O O O Si Si O O Si Si O Si O O O O O O O Hf O O O O O O Hf Hf Hf Hf Hf Hf Hf O O Hf Hf Hf Hf Hf Hf Hf Hf Hf Hf O O O O O Hf O O O Hf O O Hf O O O O O O O O O O O O O Hf O O Hf O O O O O Hf O O O O O O O O Ga Ba Ga O O O Ga Ga O Ga O O O Ga O Ba", "tags": "0000011001100101111111111000100010000001101111100111010010010100111111102211121211121211122221211111122122122111212211122212221222112222111221121111111111111111111", "positions_angstrom": [[9.438, 1.567, 7.43], [3.667, 6.087, 7.589], [10.252, 8.343, 5.809], [7.912, 2.169, 7.582], [0.241, 3.894, 8.711], [9.88, 7.747, 12.425], [7.43, 6.826, 14.873], [0.986, 3.529, 7.337], [6.335, 0.138, 7.344], [6.428, 6.697, 12.251], [3.94, 2.361, 11.218], [3.45, 8.221, 9.112], [4.907, 9.695, 5.452], [1.462, 1.864, 10.628], [9.073, 8.654, 8.308], [1.832, 3.061, 12.709], [1.559, 4.516, 11.91], [7.072, 2.937, 11.784], [0.168, 4.681, 11.051], [5.571, 0.878, 19.936], [5.198, 10.489, 13.795], [6.142, 7.607, 10.884], [6.642, 0.633, 13.989], [1.492, 5.532, 13.127], [9.759, 4.731, 9.673], [6.342, 1.71, 7.699], [2.511, 9.424, 8.522], [1.383, 8.343, 6.012], [0.636, 8.052, 13.342], [2.467, 2.821, 7.46], [5.47, 8.047, 7.392], [5.261, 2.635, 6.883], [3.494, 8.308, 13.604], [9.355, 0.16, 6.649], [1.267, 4.969, 6.663], [10.402, 2.577, 6.574], [9.43, 6.233, 9.049], [3.481, 10.419, 5.864], [10.253, 1.352, 8.823], [1.584, 10.071, 9.668], [5.39, 6.759, 9.692], [2.72, 5.62, 6.342], [4.331, 3.937, 11.294], [8.275, 4.01, 9.8], [6.286, 2.054, 9.314], [5.322, 8.928, 11.269], [2.535, 1.818, 11.836], [7.583, 8.795, 6.064], [6.082, 9.27, 6.529], [6.853, 3.3, 10.21], [6.406, 3.443, 13.169], [9.061, 7.697, 9.61], [2.229, 6.995, 5.579], [9.962, 0.298, 11.301], [9.071, 9.065, 6.72], [2.196, 9.582, 5.294], [2.804, 0.395, 12.523], [1.453, 8.596, 7.618], [3.56, 4.339, 5.676], [7.603, 7.908, 10.259], [3.37, 10.364, 7.504], [10.151, 7.892, 10.812], [4.518, 7.212, 8.401], [3.714, 2.834, 6.363], [7.688, 0.617, 12.755], [7.335, 4.653, 13.802], [9.174, 10.463, 12.703], [7.535, 6.255, 13.346], [2.955, 4.777, 11.057], [0.495, 0.708, 10.101], [5.522, 4.264, 10.248], [3.457, 1.497, 5.433], [0.286, 9.968, 21.68], [3.79, 2.194, 21.888], [10.449, 5.968, 17.744], [8.933, 3.589, 19.855], [5.576, 6.138, 19.697], [7.289, 0.721, 23.268], [5.532, 3.613, 20.11], [7.284, 9.967, 21.681], [5.368, 7.871, 16.269], [7.331, 10.287, 15.248], [3.872, 3.656, 18.097], [5.536, 7.128, 23.699], [5.526, 2.35, 18.529], [3.788, 0.72, 23.267], [8.934, 2.427, 17.916], [7.35, 10.312, 19.51], [0.236, 4.863, 19.47], [2.037, 8.559, 22.164], [9.038, 3.312, 22.184], [9.035, 4.686, 23.653], [2.038, 1.871, 23.704], [9.268, 7.491, 18.166], [5.537, 8.558, 22.164], [0.252, 10.076, 19.582], [2.251, 2.387, 18.096], [7.251, 4.982, 16.187], [5.436, 7.706, 18.385], [3.729, 5.005, 19.579], [3.768, 10.274, 19.59], [7.286, 5.978, 23.279], [3.786, 5.978, 23.278], [3.647, 8.89, 18.123], [9.036, 7.127, 23.699], [5.536, 9.932, 23.631], [8.99, 8.557, 16.306], [2.035, 4.686, 23.653], [5.538, 3.31, 22.185], [2.082, 2.108, 16.21], [7.426, 6.384, 17.689], [8.754, 3.628, 16.22], [0.286, 5.977, 23.277], [3.758, 6.42, 17.942], [3.785, 4.718, 21.699], [0.288, 0.721, 23.267], [7.06, 8.965, 17.996], [5.342, 4.933, 15.855], [2.505, 6.471, 15.461], [0.286, 4.719, 21.698], [5.537, 4.686, 23.652], [7.287, 4.72, 21.698], [1.937, 6.125, 19.633], [0.287, 2.196, 21.889], [9.04, 9.931, 23.632], [2.036, 7.127, 23.697], [7.179, 1.281, 18.007], [3.787, 7.442, 21.882], [0.286, 7.441, 21.881], [9.037, 8.557, 22.164], [5.465, 8.878, 20.034], [9.168, 0.839, 19.555], [2.039, 3.31, 22.184], [9.038, 1.87, 23.706], [7.287, 7.441, 21.881], [7.289, 2.196, 21.89], [2.089, 3.632, 20.02], [4.002, 1.092, 17.964], [7.33, 5.051, 19.615], [5.54, 1.871, 23.706], [2.038, 9.933, 23.632], [9.02, 6.15, 19.805], [0.576, 8.597, 18.15], [3.782, 9.966, 21.679], [6.415, 2.252, 14.279], [9.985, 0.333, 14.062], [9.846, 0.908, 16.976], [2.146, 7.132, 13.774], [3.074, 10.327, 15.548], [9.274, 10.316, 15.68], [1.863, 0.786, 19.316], [9.025, 8.805, 19.901], [0.37, 3.304, 18.103], [4.189, 6.321, 16.048], [7.125, 8.462, 15.955], [9.039, 6.369, 12.761], [2.19, 7.674, 18.629], [4.958, 4.093, 12.813], [2.1, 8.889, 20.137], [6.97, 3.841, 17.98], [4.181, 9.572, 12.518], [8.778, 8.889, 12.762], [0.755, 4.126, 15.368]]}, "structure_after_r2SCAN": {"cell_angstrom": [10.5, 10.5, 29.0], "elements": "Si O O O O Si O Si O O O O O O O O Si O O O O Si Si O Si Si Si Si O O O O O O O O O Si O O O Si Si O O O Si O Si Si Si Si O O Si O O O O O O O Si Si O O Si Si O Si O O O O O O O Hf O O O O O O Hf Hf Hf Hf Hf Hf Hf O O Hf Hf Hf Hf Hf Hf Hf Hf Hf Hf O O O O O Hf O O O Hf O O Hf O O O O O O O O O O O O O Hf O O Hf O O O O O Hf O O O O O O O O Ga Ba Ga O O O Ga Ga O Ga O O O Ga O Ba", "tags": "0000011001100101111111111000100010000001101111100111010010010100111111102211121211121211122221211111122122122111212211122212221222112222111221121111111111111111111", "positions_angstrom": [[9.438, 1.567, 7.43], [3.667, 6.087, 7.589], [10.252, 8.343, 5.809], [7.912, 2.169, 7.582], [0.241, 3.894, 8.711], [9.859, 8.026, 12.362], [7.366, 7.23, 14.747], [0.986, 3.529, 7.337], [6.335, 0.138, 7.344], [6.332, 7.02, 12.221], [4.031, 2.558, 11.132], [3.45, 8.221, 9.112], [4.907, 9.695, 5.452], [1.613, 1.992, 10.426], [9.073, 8.654, 8.308], [1.885, 3.266, 12.541], [1.587, 4.695, 11.73], [7.0, 3.216, 11.704], [0.109, 4.734, 11.025], [5.333, 1.561, 19.689], [5.299, 10.762, 13.586], [6.122, 7.816, 10.797], [6.664, 1.033, 13.855], [1.578, 5.818, 12.843], [9.738, 4.734, 9.636], [6.342, 1.71, 7.699], [2.511, 9.424, 8.522], [1.383, 8.343, 6.012], [0.625, 8.307, 13.266], [2.467, 2.821, 7.46], [5.47, 8.047, 7.392], [5.261, 2.635, 6.883], [3.563, 8.54, 13.388], [9.355, 0.16, 6.649], [1.267, 4.969, 6.663], [10.402, 2.577, 6.574], [9.43, 6.233, 9.049], [3.481, 10.419, 5.864], [10.253, 1.352, 8.823], [1.616, 10.105, 9.672], [5.388, 6.835, 9.71], [2.72, 5.62, 6.342], [4.329, 4.153, 11.057], [8.269, 4.01, 9.686], [6.285, 2.045, 9.314], [5.362, 9.204, 11.043], [2.607, 2.034, 11.695], [7.583, 8.795, 6.064], [6.082, 9.27, 6.529], [6.825, 3.377, 10.099], [6.312, 3.813, 13.032], [9.069, 7.708, 9.592], [2.229, 6.995, 5.579], [10.144, 0.545, 11.376], [9.071, 9.065, 6.72], [2.196, 9.582, 5.294], [2.863, 0.638, 12.44], [1.453, 8.596, 7.618], [3.56, 4.339, 5.676], [7.62, 7.958, 10.227], [3.37, 10.364, 7.504], [10.156, 8.039, 10.756], [4.518, 7.212, 8.401], [3.714, 2.834, 6.363], [7.841, 1.037, 12.737], [7.246, 5.001, 13.691], [9.273, 10.769, 12.73], [7.473, 6.596, 13.258], [2.914, 4.903, 10.759], [0.592, 0.811, 10.08], [5.512, 4.354, 9.97], [3.457, 1.497, 5.433], [0.068, 10.692, 21.411], [3.572, 2.918, 21.62], [10.241, 6.524, 17.501], [8.746, 4.254, 19.619], [5.391, 6.823, 19.473], [7.071, 1.445, 23.0], [5.306, 4.298, 19.832], [7.066, 10.691, 21.413], [5.242, 8.358, 16.018], [7.309, 10.784, 15.178], [3.668, 4.285, 17.834], [5.318, 7.852, 23.431], [5.32, 2.978, 18.278], [3.57, 1.444, 22.999], [8.74, 3.01, 17.844], [7.112, 10.942, 19.266], [0.067, 5.489, 19.23], [1.819, 9.283, 21.896], [8.82, 4.036, 21.916], [8.817, 5.41, 23.385], [1.82, 2.595, 23.435], [9.093, 8.072, 17.981], [5.319, 9.282, 21.896], [-0.016, 10.804, 19.218], [2.062, 3.017, 17.829], [7.136, 5.456, 16.025], [5.224, 8.346, 18.142], [3.546, 5.65, 19.314], [3.538, 10.931, 19.318], [7.068, 6.702, 23.01], [3.568, 6.702, 23.01], [3.439, 9.511, 17.842], [8.818, 7.851, 23.431], [5.318, 10.656, 23.363], [8.857, 8.97, 16.103], [1.817, 5.41, 23.384], [5.32, 4.034, 21.916], [1.814, 2.699, 15.959], [7.275, 6.925, 17.49], [8.592, 4.043, 16.046], [0.068, 6.701, 23.009], [3.616, 7.018, 17.691], [3.567, 5.442, 21.43], [0.07, 1.445, 22.999], [6.883, 9.535, 17.75], [5.244, 5.377, 15.664], [2.424, 6.78, 15.23], [0.068, 5.443, 21.429], [5.319, 5.41, 23.384], [7.069, 5.444, 21.43], [1.747, 6.793, 19.358], [0.069, 2.92, 21.62], [8.822, 10.655, 23.364], [1.818, 7.851, 23.429], [6.976, 1.867, 17.761], [3.569, 8.166, 21.614], [0.068, 8.165, 21.612], [8.819, 9.281, 21.896], [5.252, 9.574, 19.755], [8.872, 1.548, 19.493], [1.821, 4.034, 21.916], [8.82, 2.594, 23.438], [7.069, 8.165, 21.613], [7.071, 2.92, 21.621], [1.89, 4.315, 19.751], [3.797, 1.714, 17.676], [7.133, 5.728, 19.37], [5.322, 2.594, 23.438], [1.82, 10.657, 23.364], [8.849, 6.798, 19.617], [0.371, 9.198, 17.884], [3.564, 10.69, 21.411], [6.272, 2.617, 14.129], [10.06, 0.616, 14.115], [9.743, 1.208, 17.168], [2.187, 7.419, 13.526], [2.859, 10.959, 15.234], [9.221, 10.751, 15.71], [1.665, 1.464, 19.084], [8.826, 9.494, 19.615], [0.166, 3.878, 17.895], [4.103, 6.783, 15.84], [7.001, 8.929, 15.768], [8.991, 6.666, 12.708], [1.98, 8.348, 18.39], [4.909, 4.489, 12.565], [1.876, 9.585, 19.855], [6.842, 4.4, 17.811], [4.274, 9.821, 12.364], [8.799, 9.214, 12.696], [0.527, 4.803, 15.199]]}, "run_times": ["melt and quench of 2 cells with the learned potential PET-MAD, 64 runs (163 atoms): 2,168 to 7,586 s each on 4 vCPUs (AMD EPYC, Intel Xeon).", "r²SCAN relaxation, 128 runs (163 atoms): 116 to 710 s each on 16 vCPUs (AMD EPYC, Intel Xeon).", "HSE06 single point, 4 runs (163 atoms): 454 to 679 s each on 16 vCPUs (AMD EPYC)."]}